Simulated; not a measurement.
{"material": "amorphous Ho₀.₆Sc₀.₄O₁.₅ on 4H-SiC", "family": "amorphous insulators on GaN and silicon carbide", "design": {"channel": "4H-SiC", "host": "Ho", "guest": "Sc", "share": 0.4, "nitrogen": 0}, "what": "one periodic stack of amorphous Ho₀.₆Sc₀.₄O₁.₅ and 4H-SiC(0001), with two interfaces", "formula": "Ho23Sc15C120H24O69Si120", "method": "Quenched from the melt with the learned potential PET-MAD, and partly relaxed in r²SCAN (our DFT code) with the channel's inner planes held. The barriers use this stack's line-up, HSE06 edges for the channel, and dielectric-dependent PBE0 edges for the vibrating glass. The channel is two mirrored halves, whose backs are capped with hydrogen and face each other across a gap.", "check_against_measurements": {"summary": "Barriers for holes were compared with 18 photoemission values from three groups, mostly of simple oxides on GaN. A change of insulator within one group's values was 0.63 eV off, against 1.03 eV for predicting no change, but among the metal oxides alone it was hardly better than predicting no change. Barriers for electrons failed the same check (1.6 eV off, no better than no change), and oxynitrides, the interface's own dipole and the other properties are unchecked.", "properties": {"barrier for holes": {"bar": "missed, with an error in a change of 0.63 eV, where 0.5 was allowed and predicting no change gives 1.03", "least_change_taken_as_resolved": "0.65 eV"}}, "failed": {"barrier for electrons": "an error in a change of 1.63 eV, against a bar of 0.50 and 1.60 for predicting no change"}}, "known_limit": "Against 12 measured cases on GaN and SiC, ten of this method's conduction edges were within about 0.8 eV, as often high as low. MgO's was about 3 eV too low, and that of an oxide of Al and Ti 1.5 eV too high. So a change in the barrier for electrons between insulators was no better than predicting none. Where our DFT code holds a lanthanide's 4f shell in the core, it uses pslibrary's PAW files with an added f projector. That projector was set by agreement with VASP, so a repeat in VASP isn't wholly independent.", "caveats": ["The learned potential treated Ho as Y. DFT has Ho with its 4f shell in the core, so the edges leave out any 4f levels.", "By our own rule, a cell is partly crystallised if its cations' strongest Bragg peak is over half a perfect crystal's. Glassy ones have 0.15 to 0.4 of it, and some lie between.", "The hybrid's gaps of these glasses can miss those of real films by about 2 eV either way. Silica's is 9.9 eV against a measured 8.9 (Afanas'ev and Stesmans, 2000), and MgO's barriers on GaN are 2.3 eV for holes and 0.1 for electrons, against a measured 1.2 and 2.8 (Supardan and colleagues, 2019)."], "quench_ps": 14.1, "partly_crystallised": false, "strongest_bragg_peak_of_the_cations": 0.369, "barriers_ev": {"electrons": -0.106, "holes": 2.808}, "r2scan_gap_at_one_k_point_ev": 2.169, "largest_force_left_ev_angstrom": 0.071, "structure_from_learned_potential": {"lattice_angstrom": [[9.228, 5.328, 0.0], [-9.228, 5.328, 0.0], [0.0, 0.0, 44.693]], "sites_fractional": [["Si", 0.9993, 0.5041, 0.6131], ["Si", 0.1679, 0.8354, 0.6136], ["Si", 0.9972, 0.005, 0.6116], ["Si", 0.1683, 0.3356, 0.6141], ["Si", 0.3326, 0.6692, 0.614], ["Si", 0.3285, 0.1646, 0.6131], ["Si", 0.5033, 0.507, 0.613], ["Si", 0.6666, 0.8369, 0.6131], ["Si", 0.4981, 0.0026, 0.6152], ["Si", 0.6673, 0.342, 0.6134], ["Si", 0.8384, 0.6746, 0.614], ["Si", 0.8334, 0.1712, 0.6138], ["C", 0.1677, 0.6697, 0.5992], ["C", 0.3339, 0.0015, 0.5993], ["C", 0.1658, 0.1695, 0.5986], ["C", 0.3343, 0.5036, 0.5997], ["C", 0.4994, 0.8365, 0.6], ["C", 0.4972, 0.3355, 0.5998], ["C", 0.6697, 0.6719, 0.5993], ["C", 0.8304, 0.0035, 0.5986], ["C", 0.6654, 0.1707, 0.6006], ["C", 0.8336, 0.5055, 0.5989], ["C", 0.0031, 0.8391, 0.5992], ["C", 0.001, 0.3358, 0.5997], ["Si", 0.167, 0.6672, 0.557], ["Si", 0.3336, 0.0001, 0.5571], ["Si", 0.1666, 0.1673, 0.5567], ["Si", 0.3333, 0.5006, 0.5572], ["Si", 0.4996, 0.834, 0.5573], ["Si", 0.4994, 0.3336, 0.5572], ["Si", 0.6673, 0.6675, 0.557], ["Si", 0.8325, 0.0006, 0.5567], ["Si", 0.6663, 0.1672, 0.5576], ["Si", 0.8333, 0.5009, 0.557], ["Si", 0.0006, 0.834, 0.557], ["Si", 0.0001, 0.3335, 0.5573], ["C", 0.1667, 0.5, 0.5429], ["C", 0.3333, 0.8333, 0.5429], ["C", 0.1667, 1.0, 0.5429], ["C", 0.3333, 0.3333, 0.5429], ["C", 0.5, 0.6667, 0.5429], ["C", 0.5, 0.1667, 0.5429], ["C", 0.6667, 0.5, 0.5429], ["C", 0.8333, 0.8333, 0.5429], ["C", 0.6667, 1.0, 0.5429], ["C", 0.8333, 0.3333, 0.5429], ["C", 0.0, 0.6667, 0.5429], ["C", 0.0, 0.1667, 0.5429], ["Si", 0.1667, 0.5, 0.5005], ["Si", 0.3333, 0.8333, 0.5005], ["Si", 0.1667, 1.0, 0.5005], ["Si", 0.3333, 0.3333, 0.5005], ["Si", 0.5, 0.6667, 0.5005], ["Si", 0.5, 0.1667, 0.5005], ["Si", 0.6667, 0.5, 0.5005], ["Si", 0.8333, 0.8333, 0.5005], ["Si", 0.6667, 1.0, 0.5005], ["Si", 0.8333, 0.3333, 0.5005], ["Si", 0.0, 0.6667, 0.5005], ["Si", 0.0, 0.1667, 0.5005], ["C", 0.1667, 0.6667, 0.4864], ["C", 0.3333, 0.0, 0.4864], ["C", 0.1667, 0.1667, 0.4864], ["C", 0.3333, 0.5, 0.4864], ["C", 0.5, 0.8333, 0.4864], ["C", 0.5, 0.3333, 0.4864], ["C", 0.6667, 0.6667, 0.4864], ["C", 0.8333, 0.0, 0.4864], ["C", 0.6667, 0.1667, 0.4864], ["C", 0.8333, 0.5, 0.4864], ["C", 0.0, 0.8333, 0.4864], ["C", 0.0, 0.3333, 0.4864], ["Si", 0.1667, 0.6667, 0.4441], ["Si", 0.3333, 0.0, 0.4441], ["Si", 0.1667, 0.1667, 0.4441], ["Si", 0.3333, 0.5, 0.4441], ["Si", 0.5, 0.8333, 0.4441], ["Si", 0.5, 0.3333, 0.4441], ["Si", 0.6667, 0.6667, 0.4441], ["Si", 0.8333, 0.0, 0.4441], ["Si", 0.6667, 0.1667, 0.4441], ["Si", 0.8333, 0.5, 0.4441], ["Si", 0.0, 0.8333, 0.4441], ["Si", 0.0, 0.3333, 0.4441], ["C", 1.0, 0.5, 0.4302], ["C", 0.1667, 0.8333, 0.4302], ["C", 0.0, 0.0, 0.4302], ["C", 0.1667, 0.3333, 0.4302], ["C", 0.3333, 0.6667, 0.4302], ["C", 0.3333, 0.1667, 0.4302], ["C", 0.5, 0.5, 0.4302], ["C", 0.6667, 0.8333, 0.4302], ["C", 0.5, 1.0, 0.4302], ["C", 0.6667, 0.3333, 0.4302], ["C", 0.8333, 0.6667, 0.4302], ["C", 0.8333, 0.1667, 0.4302], ["Si", 1.0, 0.5, 0.3878], ["Si", 0.1667, 0.8333, 0.3878], ["Si", 0.0, 0.0, 0.3878], ["Si", 0.1667, 0.3333, 0.3878], ["Si", 0.3333, 0.6667, 0.3878], ["Si", 0.3333, 0.1667, 0.3878], ["Si", 0.5, 0.5, 0.3878], ["Si", 0.6667, 0.8333, 0.3878], ["Si", 0.5, 1.0, 0.3878], ["Si", 0.6667, 0.3333, 0.3878], ["Si", 0.8333, 0.6667, 0.3878], ["Si", 0.8333, 0.1667, 0.3878], ["C", 0.1667, 0.6667, 0.3737], ["C", 0.3333, 0.0, 0.3737], ["C", 0.1667, 0.1667, 0.3737], ["C", 0.3333, 0.5, 0.3737], ["C", 0.5, 0.8333, 0.3737], ["C", 0.5, 0.3333, 0.3737], ["C", 0.6667, 0.6667, 0.3737], ["C", 0.8333, 0.0, 0.3737], ["C", 0.6667, 0.1667, 0.3737], ["C", 0.8333, 0.5, 0.3737], ["C", 0.0, 0.8333, 0.3737], ["C", 0.0, 0.3333, 0.3737], ["H", 0.1667, 0.6667, 0.3498], ["H", 0.3333, 0.0, 0.3498], ["H", 0.1667, 0.1667, 0.3498], ["H", 0.3333, 0.5, 0.3498], ["H", 0.5, 0.8333, 0.3498], ["H", 0.5, 0.3333, 0.3498], ["H", 0.6667, 0.6667, 0.3498], ["H", 0.8333, 0.0, 0.3498], ["H", 0.6667, 0.1667, 0.3498], ["H", 0.8333, 0.5, 0.3498], ["H", 0.0, 0.8333, 0.3498], ["H", 0.0, 0.3333, 0.3498], ["Si", 0.995, 0.4966, 0.0003], ["Si", 0.1681, 0.8289, 0.9996], ["Si", 0.0036, 0.996, 0.001], ["Si", 0.1648, 0.3343, 0.9997], ["Si", 0.334, 0.6657, 0.0009], ["Si", 0.3322, 0.1666, 0.9993], ["Si", 0.4989, 0.4997, 0.9989], ["Si", 0.6695, 0.8345, 0.9997], ["Si", 0.5006, 0.9958, 0.0006], ["Si", 0.6587, 0.328, 1.0], ["Si", 0.8332, 0.6648, 0.9984], ["Si", 0.8326, 0.168, 0.0003], ["C", 0.1647, 0.6627, 0.014], ["C", 0.3333, 0.9986, 0.0133], ["C", 0.1665, 0.1668, 0.0137], ["C", 0.3326, 0.4991, 0.0142], ["C", 0.5015, 0.8315, 0.0147], ["C", 0.497, 0.3324, 0.0141], ["C", 0.6677, 0.6666, 0.013], ["C", 0.8364, 0.0015, 0.0135], ["C", 0.6652, 0.1645, 0.0143], ["C", 0.8283, 0.4963, 0.0134], ["C", 0.0011, 0.8291, 0.0142], ["C", 0.9981, 0.3326, 0.0143], ["Si", 0.1661, 0.6659, 0.0563], ["Si", 0.3332, 0.9999, 0.056], ["Si", 0.167, 0.167, 0.0561], ["Si", 0.3333, 0.4998, 0.0562], ["Si", 0.5004, 0.8329, 0.0565], ["Si", 0.4994, 0.3333, 0.0561], ["Si", 0.6669, 0.6665, 0.0557], ["Si", 0.8339, 0.0004, 0.0561], ["Si", 0.6664, 0.1664, 0.0565], ["Si", 0.8321, 0.4995, 0.056], ["Si", 0.0001, 0.8323, 0.0562], ["Si", 0.9997, 0.3333, 0.0564], ["C", 0.1667, 0.5, 0.0703], ["C", 0.3333, 0.8333, 0.0703], ["C", 0.1667, 1.0, 0.0703], ["C", 0.3333, 0.3333, 0.0703], ["C", 0.5, 0.6667, 0.0703], ["C", 0.5, 0.1667, 0.0703], ["C", 0.6667, 0.5, 0.0703], ["C", 0.8333, 0.8333, 0.0703], ["C", 0.6667, 1.0, 0.0703], ["C", 0.8333, 0.3333, 0.0703], ["C", 0.0, 0.6667, 0.0703], ["C", 0.0, 0.1667, 0.0703], ["Si", 0.1667, 0.5, 0.1127], ["Si", 0.3333, 0.8333, 0.1127], ["Si", 0.1667, 1.0, 0.1127], ["Si", 0.3333, 0.3333, 0.1127], ["Si", 0.5, 0.6667, 0.1127], ["Si", 0.5, 0.1667, 0.1127], ["Si", 0.6667, 0.5, 0.1127], ["Si", 0.8333, 0.8333, 0.1127], ["Si", 0.6667, 1.0, 0.1127], ["Si", 0.8333, 0.3333, 0.1127], ["Si", 0.0, 0.6667, 0.1127], ["Si", 0.0, 0.1667, 0.1127], ["C", 0.1667, 0.6667, 0.1268], ["C", 0.3333, 0.0, 0.1268], ["C", 0.1667, 0.1667, 0.1268], ["C", 0.3333, 0.5, 0.1268], ["C", 0.5, 0.8333, 0.1268], ["C", 0.5, 0.3333, 0.1268], ["C", 0.6667, 0.6667, 0.1268], ["C", 0.8333, 0.0, 0.1268], ["C", 0.6667, 0.1667, 0.1268], ["C", 0.8333, 0.5, 0.1268], ["C", 0.0, 0.8333, 0.1268], ["C", 0.0, 0.3333, 0.1268], ["Si", 0.1667, 0.6667, 0.169], ["Si", 0.3333, 0.0, 0.169], ["Si", 0.1667, 0.1667, 0.169], ["Si", 0.3333, 0.5, 0.169], ["Si", 0.5, 0.8333, 0.169], ["Si", 0.5, 0.3333, 0.169], ["Si", 0.6667, 0.6667, 0.169], ["Si", 0.8333, 0.0, 0.169], ["Si", 0.6667, 0.1667, 0.169], ["Si", 0.8333, 0.5, 0.169], ["Si", 0.0, 0.8333, 0.169], ["Si", 0.0, 0.3333, 0.169], ["C", 1.0, 0.5, 0.183], ["C", 0.1667, 0.8333, 0.183], ["C", 0.0, 0.0, 0.183], ["C", 0.1667, 0.3333, 0.183], ["C", 0.3333, 0.6667, 0.183], ["C", 0.3333, 0.1667, 0.183], ["C", 0.5, 0.5, 0.183], ["C", 0.6667, 0.8333, 0.183], ["C", 0.5, 1.0, 0.183], ["C", 0.6667, 0.3333, 0.183], ["C", 0.8333, 0.6667, 0.183], ["C", 0.8333, 0.1667, 0.183], ["Si", 1.0, 0.5, 0.2253], ["Si", 0.1667, 0.8333, 0.2253], ["Si", 0.0, 0.0, 0.2253], ["Si", 0.1667, 0.3333, 0.2253], ["Si", 0.3333, 0.6667, 0.2253], ["Si", 0.3333, 0.1667, 0.2253], ["Si", 0.5, 0.5, 0.2253], ["Si", 0.6667, 0.8333, 0.2253], ["Si", 0.5, 1.0, 0.2253], ["Si", 0.6667, 0.3333, 0.2253], ["Si", 0.8333, 0.6667, 0.2253], ["Si", 0.8333, 0.1667, 0.2253], ["C", 0.1667, 0.6667, 0.2395], ["C", 0.3333, 0.0, 0.2395], ["C", 0.1667, 0.1667, 0.2395], ["C", 0.3333, 0.5, 0.2395], ["C", 0.5, 0.8333, 0.2395], ["C", 0.5, 0.3333, 0.2395], ["C", 0.6667, 0.6667, 0.2395], ["C", 0.8333, 0.0, 0.2395], ["C", 0.6667, 0.1667, 0.2395], ["C", 0.8333, 0.5, 0.2395], ["C", 0.0, 0.8333, 0.2395], ["C", 0.0, 0.3333, 0.2395], ["H", 0.1667, 0.6667, 0.2634], ["H", 0.3333, 0.0, 0.2634], ["H", 0.1667, 0.1667, 0.2634], ["H", 0.3333, 0.5, 0.2634], ["H", 0.5, 0.8333, 0.2634], ["H", 0.5, 0.3333, 0.2634], ["H", 0.6667, 0.6667, 0.2634], ["H", 0.8333, 0.0, 0.2634], ["H", 0.6667, 0.1667, 0.2634], ["H", 0.8333, 0.5, 0.2634], ["H", 0.0, 0.8333, 0.2634], ["H", 0.0, 0.3333, 0.2634], ["O", 0.3363, 0.5545, 0.8072], ["Ho", 0.1582, 0.5987, 0.9309], ["O", 0.4348, 0.805, 0.851], ["Ho", 0.7892, 0.8332, 0.8741], ["O", 0.9349, 0.9549, 0.7101], ["O", 0.4902, 0.4945, 0.9629], ["O", 0.2107, 0.1701, 0.7086], ["Ho", 0.1256, 0.5531, 0.8118], ["O", 0.6596, 0.6575, 0.7059], ["O", 0.8497, 0.3911, 0.6998], ["Sc", 0.3197, 0.8207, 0.6801], ["O", 0.0917, 0.8746, 0.7755], ["O", 0.5538, 0.7705, 0.7609], ["O", 0.6768, 0.8522, 0.9632], ["O", 0.9479, 0.4119, 0.9035], ["O", 0.8291, 0.166, 0.6509], ["O", 0.1515, 0.7776, 0.8278], ["Ho", 0.0241, 0.3046, 0.8703], ["O", 0.5133, 0.5204, 0.6499], ["Ho", 0.7673, 0.5395, 0.6856], ["Ho", 0.0937, 0.4408, 0.682], ["Ho", 0.6647, 0.5366, 0.83], ["O", 0.9842, 0.011, 0.6481], ["O", 0.0317, 0.3029, 0.8168], ["O", 0.6662, 0.3556, 0.6499], ["Sc", 0.1126, 0.7618, 0.7396], ["O", 0.4904, 0.3169, 0.8232], ["Sc", 0.3629, 0.5809, 0.8659], ["Ho", 0.3584, 0.1401, 0.7396], ["O", 0.8503, 0.0495, 0.8558], ["Ho", 0.1208, 0.9787, 0.6788], ["Ho", 0.3244, 0.3624, 0.9327], ["O", 0.1786, 0.3373, 0.6507], ["O", 0.8747, 0.0266, 0.7663], ["O", 0.8838, 0.5202, 0.8158], ["Ho", 0.6099, 0.0144, 0.8736], ["Ho", 0.2704, 0.315, 0.8115], ["O", 0.3786, 0.2138, 0.9039], ["O", 0.9746, 0.9186, 0.9038], ["O", 0.8326, 0.178, 0.9628], ["O", 0.6701, 0.0109, 0.806], ["O", 0.6669, 0.8394, 0.6505], ["Sc", 0.953, 0.7343, 0.8062], ["O", 0.3383, 0.6771, 0.9642], ["O", 0.4127, 0.0537, 0.7816], ["O", 0.643, 0.3069, 0.9632], ["Ho", 0.3747, 0.3356, 0.6794], ["O", 0.0005, 0.5088, 0.6489], ["O", 0.6948, 0.475, 0.8759], ["Sc", 0.8048, 0.3232, 0.9381], ["Sc", 0.5151, 0.6789, 0.6794], ["O", 0.4655, 0.8065, 0.707], ["Ho", 0.661, 0.0079, 0.7509], ["O", 0.5029, 0.9872, 0.9637], ["O", 0.6858, 0.9136, 0.9066], ["O", 0.7281, 0.2376, 0.7635], ["Sc", 0.455, 0.1091, 0.936], ["Sc", 0.5064, 0.8201, 0.937], ["Sc", 0.8232, 0.9971, 0.6761], ["O", 0.2595, 0.3559, 0.8615], ["Ho", 0.6151, 0.199, 0.8049], ["O", 0.1766, 0.84, 0.6504], ["Sc", 0.0105, 0.8127, 0.9384], ["O", 0.0602, 0.3416, 0.7315], ["O", 0.8975, 0.6421, 0.734], ["O", 0.0087, 0.9811, 0.9642], ["O", 0.3519, 0.5857, 0.9099], ["Sc", 0.2707, 0.8252, 0.8693], ["Sc", 0.5474, 0.2684, 0.8741], ["O", 0.5232, 0.2784, 0.7071], ["O", 0.5805, 0.6635, 0.8511], ["O", 0.1349, 0.617, 0.7659], ["O", 0.3415, 0.5046, 0.7014], ["Ho", 0.1759, 0.1028, 0.8771], ["O", 0.2318, 0.214, 0.7676], ["O", 0.8864, 0.7344, 0.8485], ["O", 0.0777, 0.2066, 0.9062], ["O", 0.7417, 0.0715, 0.7072], ["O", 0.8471, 0.6711, 0.9619], ["O", 0.16, 0.3385, 0.9634], ["O", 0.151, 0.5571, 0.8616], ["Ho", 0.8941, 0.045, 0.9348], ["O", 0.3083, 0.1505, 0.6496], ["O", 0.3348, 0.1699, 0.9625], ["O", 0.7496, 0.7072, 0.794], ["Ho", 0.5481, 0.7667, 0.8091], ["O", 0.1702, 0.6493, 0.708], ["Sc", 0.8936, 0.0905, 0.8104], ["Ho", 0.7879, 0.7774, 0.7438], ["Ho", 0.3306, 0.6227, 0.7385], ["O", 0.9825, 0.4872, 0.9633], ["O", 0.09, 0.7295, 0.9019], ["Ho", 0.6588, 0.1916, 0.6807], ["O", 0.3405, 0.0317, 0.8556], ["O", 0.2556, 0.9333, 0.7132], ["O", 0.4093, 0.9054, 0.9073], ["O", 0.3371, 0.6739, 0.6512], ["O", 0.6309, 0.1925, 0.9085], ["O", 0.169, 0.8169, 0.9626], ["O", 0.8513, 0.688, 0.6502], ["Ho", 0.9134, 0.4219, 0.7445], ["Ho", 0.93, 0.5674, 0.8703], ["O", 0.6801, 0.2177, 0.8506], ["Sc", 0.2449, 0.9868, 0.8107], ["Sc", 0.0594, 0.1572, 0.7385], ["O", 0.1274, 0.0807, 0.8275], ["O", 0.491, 0.0002, 0.6524]]}, "structure_after_r2scan": {"lattice_angstrom": [[9.228, 5.328, 0.0], [-9.228, 5.328, 0.0], [0.0, 0.0, 44.693]], "sites_fractional": [["Si", 0.9992, 0.502, 0.6134], ["Si", 0.1678, 0.8331, 0.6133], ["Si", 0.9977, 0.0029, 0.6115], ["Si", 0.1686, 0.3334, 0.614], ["Si", 0.3324, 0.6664, 0.6136], ["Si", 0.3281, 0.1621, 0.613], ["Si", 0.5026, 0.5036, 0.6127], ["Si", 0.6662, 0.8342, 0.6129], ["Si", 0.498, 0.0001, 0.6149], ["Si", 0.667, 0.3391, 0.6135], ["Si", 0.8381, 0.6721, 0.6139], ["Si", 0.8337, 0.169, 0.6138], ["C", 0.1673, 0.6673, 0.5992], ["C", 0.3339, 0.9996, 0.5993], ["C", 0.1658, 0.1676, 0.5986], ["C", 0.3342, 0.5013, 0.5996], ["C", 0.4993, 0.8344, 0.6], ["C", 0.4972, 0.3329, 0.5999], ["C", 0.6692, 0.6694, 0.5993], ["C", 0.8306, 0.0014, 0.5988], ["C", 0.6656, 0.1687, 0.6007], ["C", 0.8334, 0.503, 0.5991], ["C", 0.0028, 0.8371, 0.5992], ["C", 0.0011, 0.3342, 0.5999], ["Si", 0.1669, 0.6668, 0.557], ["Si", 0.3336, 0.9998, 0.5571], ["Si", 0.1666, 0.167, 0.5567], ["Si", 0.3332, 0.5002, 0.5571], ["Si", 0.4996, 0.8336, 0.5573], ["Si", 0.4993, 0.3331, 0.5572], ["Si", 0.6672, 0.6671, 0.557], ["Si", 0.8325, 0.0002, 0.5567], ["Si", 0.6663, 0.1669, 0.5576], ["Si", 0.8333, 0.5005, 0.5571], ["Si", 0.0006, 0.8337, 0.5569], ["Si", 0.0002, 0.3332, 0.5574], ["C", 0.1667, 0.5, 0.5429], ["C", 0.3333, 0.8333, 0.5429], ["C", 0.1667, 1.0, 0.5429], ["C", 0.3333, 0.3333, 0.5429], ["C", 0.5, 0.6667, 0.5429], ["C", 0.5, 0.1667, 0.5429], ["C", 0.6667, 0.5, 0.5429], ["C", 0.8333, 0.8333, 0.5429], ["C", 0.6667, 1.0, 0.5429], ["C", 0.8333, 0.3333, 0.5429], ["C", 0.0, 0.6667, 0.5429], ["C", 0.0, 0.1667, 0.5429], ["Si", 0.1667, 0.5, 0.5005], ["Si", 0.3333, 0.8333, 0.5005], ["Si", 0.1667, 1.0, 0.5005], ["Si", 0.3333, 0.3333, 0.5005], ["Si", 0.5, 0.6667, 0.5005], ["Si", 0.5, 0.1667, 0.5005], ["Si", 0.6667, 0.5, 0.5005], ["Si", 0.8333, 0.8333, 0.5005], ["Si", 0.6667, 1.0, 0.5005], ["Si", 0.8333, 0.3333, 0.5005], ["Si", 0.0, 0.6667, 0.5005], ["Si", 0.0, 0.1667, 0.5005], ["C", 0.1667, 0.6667, 0.4864], ["C", 0.3333, 0.0, 0.4864], ["C", 0.1667, 0.1667, 0.4864], ["C", 0.3333, 0.5, 0.4864], ["C", 0.5, 0.8333, 0.4864], ["C", 0.5, 0.3333, 0.4864], ["C", 0.6667, 0.6667, 0.4864], ["C", 0.8333, 0.0, 0.4864], ["C", 0.6667, 0.1667, 0.4864], ["C", 0.8333, 0.5, 0.4864], ["C", 0.0, 0.8333, 0.4864], ["C", 0.0, 0.3333, 0.4864], ["Si", 0.1667, 0.6667, 0.4441], ["Si", 0.3333, 0.0, 0.4441], ["Si", 0.1667, 0.1667, 0.4441], ["Si", 0.3333, 0.5, 0.4441], ["Si", 0.5, 0.8333, 0.4441], ["Si", 0.5, 0.3333, 0.4441], ["Si", 0.6667, 0.6667, 0.4441], ["Si", 0.8333, 0.0, 0.4441], ["Si", 0.6667, 0.1667, 0.4441], ["Si", 0.8333, 0.5, 0.4441], ["Si", 0.0, 0.8333, 0.4441], ["Si", 0.0, 0.3333, 0.4441], ["C", 1.0, 0.5, 0.4302], ["C", 0.1667, 0.8333, 0.4302], ["C", 0.0, 0.0, 0.4302], ["C", 0.1667, 0.3333, 0.4302], ["C", 0.3333, 0.6667, 0.4302], ["C", 0.3333, 0.1667, 0.4302], ["C", 0.5, 0.5, 0.4302], ["C", 0.6667, 0.8333, 0.4302], ["C", 0.5, 1.0, 0.4302], ["C", 0.6667, 0.3333, 0.4302], ["C", 0.8333, 0.6667, 0.4302], ["C", 0.8333, 0.1667, 0.4302], ["Si", 1.0, 0.5, 0.3878], ["Si", 0.1667, 0.8333, 0.3878], ["Si", 0.0, 0.0, 0.3878], ["Si", 0.1667, 0.3333, 0.3878], ["Si", 0.3333, 0.6667, 0.3878], ["Si", 0.3333, 0.1667, 0.3878], ["Si", 0.5, 0.5, 0.3878], ["Si", 0.6667, 0.8333, 0.3878], ["Si", 0.5, 1.0, 0.3878], ["Si", 0.6667, 0.3333, 0.3878], ["Si", 0.8333, 0.6667, 0.3878], ["Si", 0.8333, 0.1667, 0.3878], ["C", 0.1667, 0.6667, 0.3737], ["C", 0.3333, 0.0, 0.3737], ["C", 0.1667, 0.1667, 0.3737], ["C", 0.3333, 0.5, 0.3737], ["C", 0.5, 0.8333, 0.3737], ["C", 0.5, 0.3333, 0.3737], ["C", 0.6667, 0.6667, 0.3737], ["C", 0.8333, 0.0, 0.3737], ["C", 0.6667, 0.1667, 0.3737], ["C", 0.8333, 0.5, 0.3737], ["C", 0.0, 0.8333, 0.3737], ["C", 0.0, 0.3333, 0.3737], ["H", 0.1667, 0.6667, 0.3498], ["H", 0.3333, 0.0, 0.3498], ["H", 0.1667, 0.1667, 0.3498], ["H", 0.3333, 0.5, 0.3498], ["H", 0.5, 0.8333, 0.3498], ["H", 0.5, 0.3333, 0.3498], ["H", 0.6667, 0.6667, 0.3498], ["H", 0.8333, 0.0, 0.3498], ["H", 0.6667, 0.1667, 0.3498], ["H", 0.8333, 0.5, 0.3498], ["H", 0.0, 0.8333, 0.3498], ["H", 0.0, 0.3333, 0.3498], ["Si", 0.9951, 0.4955, 1.0], ["Si", 0.1689, 0.8294, 0.9996], ["Si", 0.0038, 0.9951, 0.0008], ["Si", 0.1649, 0.3335, 0.9995], ["Si", 0.3336, 0.6644, 0.0005], ["Si", 0.3327, 0.1666, 0.9996], ["Si", 0.4988, 0.4987, 0.9985], ["Si", 0.6699, 0.8338, 0.9999], ["Si", 0.5007, 0.9955, 0.0009], ["Si", 0.6593, 0.3272, 0.9998], ["Si", 0.8333, 0.664, 0.9983], ["Si", 0.8332, 0.1666, 0.0002], ["C", 0.1648, 0.6621, 0.0136], ["C", 0.3339, 0.9988, 0.0134], ["C", 0.1665, 0.1661, 0.0136], ["C", 0.3328, 0.4985, 0.0139], ["C", 0.5009, 0.8305, 0.0144], ["C", 0.498, 0.3323, 0.0139], ["C", 0.6675, 0.6655, 0.0128], ["C", 0.8369, 0.0006, 0.0134], ["C", 0.6659, 0.1639, 0.0141], ["C", 0.8288, 0.4957, 0.013], ["C", 0.0012, 0.8285, 0.0141], ["C", 0.9984, 0.3319, 0.014], ["Si", 0.166, 0.6656, 0.0561], ["Si", 0.3332, 0.9999, 0.056], ["Si", 0.1669, 0.1669, 0.0561], ["Si", 0.3333, 0.4997, 0.056], ["Si", 0.5001, 0.8325, 0.0564], ["Si", 0.4996, 0.3334, 0.0561], ["Si", 0.6667, 0.6662, 0.0556], ["Si", 0.8341, 0.0004, 0.0562], ["Si", 0.6666, 0.1663, 0.0564], ["Si", 0.8321, 0.4993, 0.0558], ["Si", 0.0001, 0.8321, 0.0562], ["Si", 0.9998, 0.3332, 0.0563], ["C", 0.1667, 0.5, 0.0703], ["C", 0.3333, 0.8333, 0.0703], ["C", 0.1667, 1.0, 0.0703], ["C", 0.3333, 0.3333, 0.0703], ["C", 0.5, 0.6667, 0.0703], ["C", 0.5, 0.1667, 0.0703], ["C", 0.6667, 0.5, 0.0703], ["C", 0.8333, 0.8333, 0.0703], ["C", 0.6667, 1.0, 0.0703], ["C", 0.8333, 0.3333, 0.0703], ["C", 0.0, 0.6667, 0.0703], ["C", 0.0, 0.1667, 0.0703], ["Si", 0.1667, 0.5, 0.1127], ["Si", 0.3333, 0.8333, 0.1127], ["Si", 0.1667, 1.0, 0.1127], ["Si", 0.3333, 0.3333, 0.1127], ["Si", 0.5, 0.6667, 0.1127], ["Si", 0.5, 0.1667, 0.1127], ["Si", 0.6667, 0.5, 0.1127], ["Si", 0.8333, 0.8333, 0.1127], ["Si", 0.6667, 1.0, 0.1127], ["Si", 0.8333, 0.3333, 0.1127], ["Si", 0.0, 0.6667, 0.1127], ["Si", 0.0, 0.1667, 0.1127], ["C", 0.1667, 0.6667, 0.1268], ["C", 0.3333, 0.0, 0.1268], ["C", 0.1667, 0.1667, 0.1268], ["C", 0.3333, 0.5, 0.1268], ["C", 0.5, 0.8333, 0.1268], ["C", 0.5, 0.3333, 0.1268], ["C", 0.6667, 0.6667, 0.1268], ["C", 0.8333, 0.0, 0.1268], ["C", 0.6667, 0.1667, 0.1268], ["C", 0.8333, 0.5, 0.1268], ["C", 0.0, 0.8333, 0.1268], ["C", 0.0, 0.3333, 0.1268], ["Si", 0.1667, 0.6667, 0.169], ["Si", 0.3333, 0.0, 0.169], ["Si", 0.1667, 0.1667, 0.169], ["Si", 0.3333, 0.5, 0.169], ["Si", 0.5, 0.8333, 0.169], ["Si", 0.5, 0.3333, 0.169], ["Si", 0.6667, 0.6667, 0.169], ["Si", 0.8333, 0.0, 0.169], ["Si", 0.6667, 0.1667, 0.169], ["Si", 0.8333, 0.5, 0.169], ["Si", 0.0, 0.8333, 0.169], ["Si", 0.0, 0.3333, 0.169], ["C", 1.0, 0.5, 0.183], ["C", 0.1667, 0.8333, 0.183], ["C", 0.0, 0.0, 0.183], ["C", 0.1667, 0.3333, 0.183], ["C", 0.3333, 0.6667, 0.183], ["C", 0.3333, 0.1667, 0.183], ["C", 0.5, 0.5, 0.183], ["C", 0.6667, 0.8333, 0.183], ["C", 0.5, 1.0, 0.183], ["C", 0.6667, 0.3333, 0.183], ["C", 0.8333, 0.6667, 0.183], ["C", 0.8333, 0.1667, 0.183], ["Si", 1.0, 0.5, 0.2253], ["Si", 0.1667, 0.8333, 0.2253], ["Si", 0.0, 0.0, 0.2253], ["Si", 0.1667, 0.3333, 0.2253], ["Si", 0.3333, 0.6667, 0.2253], ["Si", 0.3333, 0.1667, 0.2253], ["Si", 0.5, 0.5, 0.2253], ["Si", 0.6667, 0.8333, 0.2253], ["Si", 0.5, 1.0, 0.2253], ["Si", 0.6667, 0.3333, 0.2253], ["Si", 0.8333, 0.6667, 0.2253], ["Si", 0.8333, 0.1667, 0.2253], ["C", 0.1667, 0.6667, 0.2395], ["C", 0.3333, 0.0, 0.2395], ["C", 0.1667, 0.1667, 0.2395], ["C", 0.3333, 0.5, 0.2395], ["C", 0.5, 0.8333, 0.2395], ["C", 0.5, 0.3333, 0.2395], ["C", 0.6667, 0.6667, 0.2395], ["C", 0.8333, 0.0, 0.2395], ["C", 0.6667, 0.1667, 0.2395], ["C", 0.8333, 0.5, 0.2395], ["C", 0.0, 0.8333, 0.2395], ["C", 0.0, 0.3333, 0.2395], ["H", 0.1667, 0.6667, 0.2634], ["H", 0.3333, 0.0, 0.2634], ["H", 0.1667, 0.1667, 0.2634], ["H", 0.3333, 0.5, 0.2634], ["H", 0.5, 0.8333, 0.2634], ["H", 0.5, 0.3333, 0.2634], ["H", 0.6667, 0.6667, 0.2634], ["H", 0.8333, 0.0, 0.2634], ["H", 0.6667, 0.1667, 0.2634], ["H", 0.8333, 0.5, 0.2634], ["H", 0.0, 0.8333, 0.2634], ["H", 0.0, 0.3333, 0.2634], ["O", 0.336, 0.5435, 0.8088], ["Ho", 0.1576, 0.5841, 0.9305], ["O", 0.435, 0.7959, 0.8503], ["Ho", 0.789, 0.8223, 0.8749], ["O", 0.9361, 0.9451, 0.7099], ["O", 0.4888, 0.4922, 0.9624], ["O", 0.2133, 0.1622, 0.7084], ["Ho", 0.1218, 0.5375, 0.8108], ["O", 0.6603, 0.6462, 0.7054], ["O", 0.8498, 0.3814, 0.6992], ["Sc", 0.3218, 0.8159, 0.6789], ["O", 0.0848, 0.8589, 0.7752], ["O", 0.5532, 0.7624, 0.7607], ["O", 0.6785, 0.8526, 0.9635], ["O", 0.9469, 0.4013, 0.9026], ["O", 0.8288, 0.1618, 0.651], ["O", 0.1467, 0.7616, 0.8271], ["Ho", 0.0241, 0.2951, 0.87], ["O", 0.511, 0.5126, 0.6497], ["Ho", 0.772, 0.5324, 0.6843], ["Ho", 0.094, 0.4346, 0.6814], ["Ho", 0.6636, 0.5246, 0.8303], ["O", 0.9869, 0.0079, 0.6482], ["O", 0.0309, 0.291, 0.8163], ["O", 0.6653, 0.3493, 0.6502], ["Sc", 0.1121, 0.7497, 0.7389], ["O", 0.487, 0.3061, 0.8229], ["Sc", 0.3589, 0.5664, 0.8644], ["Ho", 0.3578, 0.1296, 0.7391], ["O", 0.8481, 0.0341, 0.8557], ["Ho", 0.1226, 0.9734, 0.6781], ["Ho", 0.3225, 0.3546, 0.9332], ["O", 0.1793, 0.3337, 0.6508], ["O", 0.8788, 0.0143, 0.766], ["O", 0.8825, 0.506, 0.8164], ["Ho", 0.6065, 0.9981, 0.8742], ["Ho", 0.2709, 0.3047, 0.8111], ["O", 0.3757, 0.2048, 0.9035], ["O", 0.9759, 0.9126, 0.9037], ["O", 0.8328, 0.1738, 0.9624], ["O", 0.6737, 0.9993, 0.8051], ["O", 0.6665, 0.8353, 0.6504], ["Sc", 0.9478, 0.7171, 0.8058], ["O", 0.3375, 0.6743, 0.9634], ["O", 0.4061, 0.0421, 0.7821], ["O", 0.6427, 0.303, 0.9629], ["Ho", 0.3772, 0.329, 0.6795], ["O", 0.9996, 0.5057, 0.6493], ["O", 0.698, 0.4614, 0.8748], ["Sc", 0.805, 0.3186, 0.9379], ["Sc", 0.5162, 0.6708, 0.6785], ["O", 0.4657, 0.7972, 0.7059], ["Ho", 0.6736, 0.0011, 0.7514], ["O", 0.5022, 0.9865, 0.9637], ["O", 0.6864, 0.9042, 0.907], ["O", 0.7282, 0.2271, 0.7634], ["Sc", 0.4569, 0.1122, 0.9369], ["Sc", 0.5089, 0.8238, 0.9384], ["Sc", 0.8246, 0.9922, 0.6754], ["O", 0.2527, 0.3385, 0.8603], ["Ho", 0.6104, 0.1799, 0.8042], ["O", 0.1766, 0.8359, 0.6503], ["Sc", 0.0135, 0.8087, 0.9386], ["O", 0.0531, 0.3256, 0.7298], ["O", 0.8977, 0.6314, 0.7327], ["O", 0.0088, 0.9794, 0.9639], ["O", 0.3347, 0.5577, 0.9082], ["Sc", 0.2685, 0.8151, 0.8689], ["Sc", 0.5462, 0.2563, 0.8738], ["O", 0.5209, 0.2652, 0.7069], ["O", 0.5804, 0.6515, 0.8511], ["O", 0.1342, 0.6036, 0.765], ["O", 0.3419, 0.4963, 0.7014], ["Ho", 0.1727, 0.0958, 0.8766], ["O", 0.2313, 0.2013, 0.7676], ["O", 0.8831, 0.7226, 0.8482], ["O", 0.074, 0.1978, 0.906], ["O", 0.7404, 0.0622, 0.707], ["O", 0.8477, 0.6698, 0.9617], ["O", 0.1602, 0.3375, 0.963], ["O", 0.1472, 0.5428, 0.8601], ["Ho", 0.8923, 0.0384, 0.9349], ["O", 0.3073, 0.1462, 0.6496], ["O", 0.3351, 0.1705, 0.9627], ["O", 0.7451, 0.6906, 0.7933], ["Ho", 0.5508, 0.756, 0.8087], ["O", 0.1721, 0.6418, 0.7072], ["Sc", 0.9044, 0.0767, 0.8108], ["Ho", 0.7906, 0.7649, 0.7426], ["Ho", 0.3347, 0.6212, 0.7369], ["O", 0.982, 0.4843, 0.9627], ["O", 0.091, 0.7169, 0.9018], ["Ho", 0.6591, 0.1836, 0.6805], ["O", 0.3225, 0.0163, 0.8553], ["O", 0.2545, 0.9246, 0.7133], ["O", 0.4109, 0.8948, 0.9062], ["O", 0.3361, 0.6677, 0.651], ["O", 0.6299, 0.183, 0.9085], ["O", 0.1734, 0.8214, 0.9627], ["O", 0.851, 0.6846, 0.6501], ["Ho", 0.912, 0.4084, 0.7433], ["Ho", 0.9335, 0.5594, 0.8696], ["O", 0.6654, 0.1938, 0.8501], ["Sc", 0.2353, 0.973, 0.8099], ["Sc", 0.0601, 0.1459, 0.7379], ["O", 0.1154, 0.0699, 0.8264], ["O", 0.4916, 0.9959, 0.6522]]}, "definitions": "The barrier for holes is the channel's valence edge less the insulator's, and that for electrons is the insulator's conduction edge less the channel's. By our own rule, the glass's valence edge passes over one filled level for every 20 anions, which in oxides usually puts it 0.2 to 0.7 eV under the highest, and with nitrogen can put it further. Its conduction edge passes over up to as many empty levels that are spread over fewer than ten atoms.", "run_times": ["r²SCAN and HSE06 on the channel's crystal in our DFT code (8 atoms): 8 s on 16 vCPUs (Intel Xeon).", "melt, quench and vibrations of the glass with PET-MAD, 6 runs (100 atoms): 1,710 to 2,036 s each on 4 vCPUs (AMD EPYC).", "r²SCAN relaxation of the glass in our DFT code, 6 runs (100 atoms): 147 to 915 s each on 16 vCPUs (AMD EPYC, Intel Xeon).", "levels of the glass in our DFT code, once with HSE06 and twice with dielectric-dependent PBE0, 6 runs (100 atoms): 235 to 449 s each on 16 vCPUs (AMD EPYC, Intel Xeon).", "melt and quench of the insulator on the channel with PET-MAD, 10 runs (275 atoms): 634 to 1,998 s each on 16 vCPUs (AMD EPYC, Intel Xeon).", "r²SCAN relaxation of the stack in our DFT code, 10 runs (371 atoms): 213 to 858 s each on 16 vCPUs (AMD EPYC, Intel Xeon)."]}